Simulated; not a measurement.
{"property": "capture of carriers at a defect's level", "host": "α-quartz SiO₂", "formula": "SiO2", "space_group": "P3_221", "defect": "Fe on a site of Si", "symbol": "Fe_Si", "level": "(0/-1)", "series": ["Capture at the levels of Fe_Si in α-quartz SiO₂", "Capture at the (0/-1) level of Fe_Si in α-quartz SiO₂, alone and with a neighbouring defect", "Capture at the (0/-1) level of defects on a site of Si in α-quartz SiO₂", "Capture at the (0/-1) level of Fe on a cation's site, in several hosts"], "method": "Every value is calculated by DFT, and not measured, in our plane-wave PAW DFT code. Each is under its method's name: the screened hybrid HSE06; DD-r²SCAN, which is r²SCAN with a share of 1/ε∞ = 0.417 of unscreened exact exchange; the middle-range hybrid HISS; or plain r²SCAN, whose gap is too narrow. The cell has 144 sites, on r²SCAN's lattice, with one mean-value k-point and smooth cutoffs centred on 510 eV (HSE06 and HISS) and 540 eV (DD-r²SCAN and r²SCAN). Each charge's start came from a search of many sites, shapes and spins in r²SCAN and HSE06. HSE06 relaxed those starts. To find two states that a downhill path joins, one charge's structure is then given the other charge and relaxed. Each method relaxed both states at those spins, and followed each along the line through the minima, with closed shells kept unpolarised. Lower electronic states were searched for at both minima's structures, and not at the other points. The points take a looser SCF tolerance than the default, which moved a test's energy by under 0.2 meV. Where the carrier leaves its orbital on the defect, the difference of the two curves is extended as a straight line. Levels have Kumagai and Oba's correction (Phys. Rev. B 89, 195205), and count from that method's own band edges. The ions beyond the cell are added, as a second vibration that a point charge displaces, to the relaxation energies, Huang–Rhys factors, light, barriers and cross-sections. Cross-sections follow Alkauskas, Yan and Van de Walle (Phys. Rev. B 90, 075202), on each method's anharmonic curves. All take HSE06's electron–phonon coupling with the bands within 26 meV of the edge, uncorrected for the cell's charge, and a point charge's Sommerfeld factor at HSE06's harmonic mean mass. That analysis is by our own code. There is no spin–orbit coupling, dispersion term, vibrational entropy or narrowing of the gap by vibrations.", "lab_check": {"result": "This kind missed most of the marks that were set before it was compared with measurements. Only its levels passed. The figures are HSE06's, mostly for Si, Ge and GaN, and no gate oxide or silicon nitride was checked.", "levels": "Passed in HSE06 and DD-r²SCAN, and missed in the other two. 55 of 57 were found, and missed by 0.13 eV on average (10% of the gap), and by up to 0.67. DD-r²SCAN's missed by 0.13, HISS's by 0.18 and r²SCAN's by 0.28. Differences within a host missed by 0.14 eV, which is 90% of their mean size, though those over 0.2 eV had the right sign in 93% of pairs. The only three in oxides (Ga₂O₃ and ZnO) were all about 0.4 eV too shallow (34 to 71% of their depth). HSE06's gaps of GaN and AlN are 8% too narrow, and the other hybrids' 5 to 16% too wide. Oxides' gaps may be further off.", "relaxation_energies": "Missed. 20 were too large by 0.17 eV on average (53% of the measured mean), as an offset and not a factor, and the other hybrids' were larger still. In GaN about 0.07 eV of that comes from how the measured ones are defined. Changes within a host were good to 28%, and those over 0.1 eV had the right sign in 96% of pairs. Ten phonon energies were 37% too low, largely as they leave out the ions beyond the cell.", "light": "Missed. All 16 energies were too low, by 0.45 eV on average (17%; DD-r²SCAN's missed by 12% and HISS's by 11%) and by up to 1.3 in ZnO, though changes over 0.2 eV within a host all had the right sign. Ten widths in GaN were within 11% on average, but their order was unreliable.", "cross_sections": "Missed badly. 30 of 44 got a value. The 16 that release under three times their relaxation energy were off by a median factor of 10, and by up to 10⁵. The other 14 were off by a median factor of about 6,000, and by up to 10¹⁰ or more, nearly all too low, as were all 7 at attractive centres.", "barriers": "Missed. The cross-sections' own had a value for only 11, which missed by 0.02 eV on average, or as much as their size. Of the 16 classical barriers on the curves, 8 were under 0.1 eV, and the rest were 0.12 to 2.3 eV. So a high barrier or a small cross-section here doesn't show that the real capture is slow."}, "known_error": "A random sample, of 69 levels of 25 defects, was repeated in HSE06 in a cell about twice as large, at one k-point. In gaps over 2 eV the levels moved by 0.3% of the gap on average, the relaxation energies by 1.5% of their mean and the barriers by 5% of theirs. In narrower gaps those were 1.3%, 7% and 27%, the last mostly in a few cases. Cross-sections typically moved under twofold, but at worst by over 10⁵ (in Ge). By the later, fuller set of those repeats, about one in nine distances between the minima, and one in seven Huang–Rhys factors, moved by 10% or more. Searching 26 crossings in all coordinates changed their barriers by about 20% of their mean, and lowered 5 by over 0.1 eV. In a small cell, VASP's HSE06 repeated 172 sums of the two relaxation energies to 0.3% of their mean in the wider gaps, and to 0.5% in the narrower. In one more it ended in another electronic state, and was 55% higher. A barrier that rests on an extended curve is rough. Searching 47 defects again, with three times the random moves, found a state that was over 0.1 eV lower at 5 of their 154 stable charges (3%), all in oxides.", "definitions": "Q is the mass-weighted distance along the straight line from the higher charge's minimum (x = 0) to the lower's (x = 1). A charge's relaxation energy is its energy at the other's structure above its own minimum. Its phonon energy is from the cell's curvature along Q about that minimum, and its Huang–Rhys factor counts the phonons in its relaxation. A barrier on the curves is the least classical energy at which the two states meet, with the carrier at its band's edge. Tunnelling or a crossing off the line can make a real activation energy far lower, and a repulsive centre's field adds to it. Marcus's is (released − λ)²/4λ, for the mean relaxation energy λ, where the two are within twofold. A capture is inverted if it releases more than the final charge's relaxation energy. Light's energies are vertical ones, between the level and that band's edge. They're given where they lie in the gap and both charges keep the carrier on the defect, and don't show that it glows. A width is at half height, for a Gaussian. It takes one vibration along the line for all those in the cell, and so is narrower than they would give wherever soft and stiff ones both take part. A cross-section is for direct capture by many phonons alone, into one final structure, and is the coefficient over √(3kT/m), with the density-of-states mass. It leaves out capture through excited or hydrogen-like states, other vibrations, Auger capture and light, so a real one can be far larger. The carrier is taken to be in its band, though many oxides trap holes by themselves. A host's atom between the sites, with an empty site beside it, has sometimes just swung aside by about 1 Å, with its bonds whole. A small v is a vacancy.", "notes_with_values_in_HSE06_unless_they_name_another_method": ["Some of these results are doubtful; see the notes after them."], "band_gap_eV": {"HSE06": 7.82, "DD-r²SCAN": 10.58, "HISS": 8.97, "r²SCAN": 6.61}, "level_above_valence_band_eV": {"HSE06": 2.33, "DD-r²SCAN": 2.99, "HISS": 2.58, "r²SCAN": 2.11}, "distance_between_the_minima_u½Å": {"HSE06": 2.87, "DD-r²SCAN": 2.7, "HISS": 2.99, "r²SCAN": 2.81}, "longest_move_of_an_atom_Å": {"HSE06": 0.29, "DD-r²SCAN": 0.26, "HISS": 0.3, "r²SCAN": 0.28}, "part_of_each_relaxation_energy_from_ions_beyond_the_cell_eV": 0.33, "states": [{"charge": 0, "net_spin_μB": 4, "structure_in_HSE06": "One Fe lies on a 4-fold site of Si, with 4 O at 1.74 to 1.76 Å.", "relaxation_energy_eV": {"HSE06": 1.16, "DD-r²SCAN": 1.07, "HISS": 1.27, "r²SCAN": 1.09}, "phonon_energy_meV": {"HSE06": 30, "DD-r²SCAN": 31, "HISS": 31, "r²SCAN": 29}, "Huang_Rhys_factor": {"HSE06": 30.0, "DD-r²SCAN": 27.0, "HISS": 33.0, "r²SCAN": 29.0}}, {"charge": -1, "net_spin_μB": 5, "structure_in_HSE06": "One Fe lies on a 4-fold site of Si, with 4 O at 1.83 to 1.84 Å.", "relaxation_energy_eV": {"HSE06": 1.37, "DD-r²SCAN": 1.39, "HISS": 1.52, "r²SCAN": 1.26}, "phonon_energy_meV": {"HSE06": 33, "DD-r²SCAN": 35, "HISS": 33, "r²SCAN": 32}, "Huang_Rhys_factor": {"HSE06": 35.0, "DD-r²SCAN": 33.0, "HISS": 38.0, "r²SCAN": 32.0}}], "electron_capture": {"reaction": "Fe_Si(0) + e⁻ → Fe_Si(-1)", "centre": "neutral", "energy_released_eV": {"HSE06": 5.49, "DD-r²SCAN": 7.59, "HISS": 6.39, "r²SCAN": 4.5}, "barrier_on_the_curves_eV": {"HSE06": "over 2.5", "DD-r²SCAN": "over 2.5", "HISS": "over 2.5"}, "Marcus's_barrier_eV": {"HSE06": "over 2.5", "DD-r²SCAN": "over 2.5", "HISS": "over 2.5", "r²SCAN": 2.34}, "emitted_light_eV": {"HSE06": 4.12, "DD-r²SCAN": 6.2, "HISS": 4.87, "r²SCAN": 3.24}, "its_width_at_0_K_eV": {"HSE06": 0.65, "DD-r²SCAN": 0.68, "HISS": 0.68, "r²SCAN": 0.63}, "absorbed_light_that_frees_the_carrier_eV": {"HSE06": 6.65, "DD-r²SCAN": 8.66, "HISS": 7.66, "r²SCAN": 5.59}, "doubts_on_the_cross_section": "In HSE06 the capture releases over three times its relaxation energy, where one vibration gives far too little, and other routes usually take over.", "direct_multiphonon_cross_section_at_300_K_cm²": {"HSE06": "under 1e-24", "DD-r²SCAN": "under 1e-24", "HISS": "under 1e-24", "r²SCAN": "under 1e-24"}, "in_HSE06": {"coupling_eV_per_u½Å": 0.024, "coupling_taken_at": "Fe_Si(-1)", "Sommerfeld_factor_at_300_K": 1.0}}, "hole_capture": {"reaction": "Fe_Si(-1) + h⁺ → Fe_Si(0)", "centre": "attractive", "energy_released_eV": {"HSE06": 2.33, "DD-r²SCAN": 2.99, "HISS": 2.58, "r²SCAN": 2.11}, "barrier_rests_on_an_extended_curve_in": "HSE06, DD-r²SCAN, HISS and r²SCAN", "Marcus's_barrier_eV": {"HSE06": 0.22, "DD-r²SCAN": 0.63, "HISS": 0.25, "r²SCAN": 0.18}, "emitted_light_eV": {"HSE06": 1.17, "DD-r²SCAN": 1.92, "HISS": 1.31, "r²SCAN": 1.01}, "its_width_at_0_K_eV": {"HSE06": 0.58, "HISS": 0.59, "r²SCAN": 0.57}, "absorbed_light_that_frees_the_carrier_eV": {"HSE06": 3.7, "DD-r²SCAN": 4.38, "HISS": 4.1, "r²SCAN": 3.37}, "doubts_on_the_cross_section": "The coupling along the line is very weak, as it is where symmetry forbids it, so other vibrations, or a band just past the edge, may carry the capture. With the coupling at Fe_Si(-1) instead, HSE06 gives 1.8e-22 cm². An attractive centre often captures much faster through its hydrogen-like states.", "direct_multiphonon_cross_section_at_300_K_cm²": {"HSE06": 3.4e-21, "DD-r²SCAN": 1.7e-24, "HISS": 1.4e-21, "r²SCAN": 1.7e-20}, "its_range_among_the_hybrids_in_decades": 3.3, "in_HSE06": {"coupling_eV_per_u½Å": 0.0, "coupling_taken_at": "Fe_Si(0)", "Sommerfeld_factor_at_300_K": 63.0, "coefficient_at_300_K_cm³_per_s": 1.9e-14, "cross_section_cm²": {"150 K": 3.5e-21, "450 K": 4.6e-21}, "its_activation_energy_near_300_K_eV": 0.01}}, "agreement_between_methods": {"the_level_lies": {"in the gap's lower half": "HSE06, DD-r²SCAN, HISS and r²SCAN"}, "the_lower_barrier_on_the_curves_is": {"the hole's": "HSE06, DD-r²SCAN, HISS and r²SCAN"}, "the_electron's_capture_is": {"inverted": "HSE06, DD-r²SCAN, HISS and r²SCAN"}, "the_hole's_capture_is": {"inverted": "HSE06, DD-r²SCAN, HISS and r²SCAN"}, "range_of_λ_among_the_hybrids_as_percent_of_its_mean": 13}, "atoms_in_HSE06": {"orbital_that_takes_the_carrier": "By Löwdin's projections at x = 0.5 and one k-point, which can make like atoms differ, it has 32% on Fe1 (mostly d), 16% on O1 (mostly p), 16% on O2 (mostly p), 14% on O4 (mostly p) and 14% on O3 (mostly p), and 0% on the half of the atoms that is furthest from the defect.", "bonds_and_near_distances_that_change_most_Å_from_0_to_-1": ["O1–Fe1 1.737 → 1.832", "O2–Fe1 1.738 → 1.832", "O3–Fe1 1.758 → 1.837", "O4–Fe1 1.759 → 1.837", "Si1–O3 1.618 → 1.573", "O4–Si2 1.617 → 1.573"], "columns": "atom | place at x = 0, in Å from the defect's middle | move to x = 1, in Å | moments at x = 0 and 1, in μB | Bader charges likewise", "nearest_atoms": ["Fe1 | 0.00 0.00 0.00 | 0.03 -0.06 0.00 | 3.37 4.19 | 2.02 1.95", "O1 | 1.63 0.00 -0.60 | 0.13 -0.26 0.01 | 0.12 0.17 | -1.34 -1.51", "O2 | -0.81 -1.41 0.60 | 0.16 -0.24 -0.01 | 0.12 0.17 | -1.34 -1.51", "O3 | -0.96 0.47 -1.40 | -0.04 0.12 0.02 | 0.14 0.17 | -1.35 -1.51", "O4 | 0.08 1.07 1.40 | -0.08 0.09 -0.02 | 0.14 0.17 | -1.35 -1.51", "Si1 | -2.49 0.26 -1.89 | 0.02 0.06 0.02 | 0.02 0.02 | 3.34 3.34", "Si2 | 1.02 2.29 1.89 | -0.06 0.01 -0.02 | 0.02 0.02 | 3.34 3.34"]}, "curves_in_HSE06": {"columns": "x | Q in u½Å | the cell's energy in eV above its own minimum, of Fe_Si(0) | of Fe_Si(-1). Brackets mark a point that the curve leaves out, as one charge's electrons are changing their state there or before it, and a dash one that wasn't obtained.", "points": ["-1.71 | -4.90 | 2.585 | 7.100", "-1.24 | -3.57 | 1.393 | 5.023", "-0.81 | -2.33 | 0.600 | 3.349", "-0.40 | -1.15 | 0.144 | 2.022", "0.00 | 0.00 | 0.000 | 1.040", "0.25 | 0.72 | 0.055 | 0.587", "0.50 | 1.43 | 0.217 | 0.261", "0.75 | 2.15 | 0.477 | 0.065", "1.00 | 2.87 | 0.827 | 0.000", "1.37 | 3.92 | 1.476 | 0.140", "1.76 | 5.04 | (2.230) | 0.598", "2.16 | 6.20 | – | 1.398", "2.59 | 7.43 | – | 2.598"]}, "host_crystal": {"primitive_cell_Å": ["4.9192 0.0000 0.0000", "-2.4596 4.2602 0.0000", "0.0000 0.0000 5.4160"], "supercell_matrix": [[-2, 1, 0], [-2, -3, 0], [2, 1, 2]], "nearest_image_Å": 13, "means_over_directions_in_r²SCAN": {"optical_permittivity": 2.4, "static_permittivity": 4.5, "mean_longitudinal_optical_phonon_meV": 124}, "masses_of_one_band_and_valley_in_HSE06": {"electron": {"density_of_states": 0.49, "harmonic_mean": 0.49}, "hole": {"density_of_states": 4.2, "harmonic_mean": 3.0}}}, "notes_on_the_results": {"notes_with_values_in_HSE06_unless_they_name_another_method": ["This Fe_Si(-1) lies 0.03 eV above the lowest that was found at that charge. The level between the two charges' lowest states is at 2.30 eV from the valence band's edge.", "In DD-r²SCAN the carrier changes its orbital on the defect between the minima. The curves keep to one orbital, so barriers beyond that change are less sure.", "A level that involves a strongly relaxed state can depend on the cell. "]}, "run_times": ["HSE06 relaxation and search for lower electronic states in our DFT code, 3 runs (144 atoms): 23 to 26 s each on one H100.", "HSE06 in our DFT code: both charges' relaxations, the points of both curves, and the searches for lower electronic states (144 atoms): 155 s on one H100.", "HSE06 relaxation of the perfect supercell, and band edges in the primitive cell, in our DFT code (144 atoms): 15 s on one H200.", "HSE06 electron–phonon couplings with the band edges in our DFT code (144 atoms): 137 s on one H100.", "DD-r²SCAN in our DFT code: both charges' relaxations, the points of both curves, and the searches for lower electronic states (144 atoms): 301 s on one H100.", "DD-r²SCAN relaxation of the perfect supercell, and band edges in the primitive cell, in our DFT code (144 atoms): 14 s on one H200.", "HISS in our DFT code: both charges' relaxations, the points of both curves, and the searches for lower electronic states (144 atoms): 200 s on one H100.", "HISS relaxation of the perfect supercell, and band edges in the primitive cell, in our DFT code (144 atoms): 24 s on one H200.", "r²SCAN in our DFT code: both charges' relaxations, the points of both curves, and the searches for lower electronic states (144 atoms): 722 s on 32 vCPUs (AMD EPYC 9755).", "r²SCAN relaxation of the perfect supercell, and band edges in the primitive cell, in our DFT code (144 atoms): 10 s on 32 vCPUs (AMD EPYC)."]}